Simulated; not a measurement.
{"title": "the dangling bond of (*Ge)(*GeH)₂Ge• taking F from F₂, on Ge(110), with one H on each top Ge atom", "sort": "a dangling bond's halogenation", "process": "chemical etching, by neutral molecules or atoms in a vacuum, with no ions, light or solvent", "equation": "(*Ge)(*GeH)₂Ge• + F₂(g) → (*Ge)(*GeH)₂GeF + F(g)", "notation": "A star marks an atom that is bound to the rest of the solid, a dot a dangling bond, and (g) one molecule or atom in the gas.", "surface": "Ge(110), with one H on each top Ge atom. On the reacting Ge atom, H was taken off, which leaves a dangling bond.", "molecules": ["F₂, fluorine"], "series": [{"series": "A dangling bond takes a halogen from a molecule (the surface: Ge(110), with one H on each top Ge atom; the site: 1; the atom's end groups: none; the atom's bonds to the solid: 3)", "what_changes": "the etchant", "here": "F₂"}, {"series": "A dangling bond takes a halogen from a molecule (the etchant: F₂; the atom's end groups: none; the atom's bonds to the solid: 3)", "what_changes": "the surface and its site", "here": "Ge(110), with one H on each top Ge atom; site 1; (*Ge)(*GeH)₂Ge"}], "method": {"slab": "The slab was cut from the bulk crystal, with 5 atomic layers and an H-capped back. The lowest layer and its H are held. For this record DFT relaxed all but the 24 held atoms of the slab's 83 (Ge₆₀H₂₃), in a periodic cell of 12.00 by 11.31 Å at 90° (1.36 nm²) that is 27.5 Å high. The cell's sides and the held atoms' places were set beforehand, with our DFT code, another plane-wave PAW code.", "dft": "Plane-wave PAW DFT in VASP 6.6.1, with a cutoff of 500 eV, a 2×2 mesh of k-points shifted from Γ by 0.5 and 0.5 of a step, Gaussian smearing of 0.01 eV and a dipole correction. Each gas is one molecule in a box, at the same cutoff. The PAW datasets are VASP's F_GW_new, Ge_GW, Ge_d and H_GW, whose projectors are applied in real space on slabs. Of an element's two, the one with the d shell as valence is for its atoms in the bonds that the search named, those that leave, those bound to N, O or F before the step, and a gas's. Structures were converged on r²SCAN+rVV10's own forces, to 0.045 eV/Å unless a doubt says otherwise, by our optimiser, in which a learned potential only chooses the next point. Each energy is then a single point from a fresh start, with its total moment held at a whole number. Where a closed shell on a slab had orbitals that polarise easily, or a narrow gap, a start with opposed moments was tried too, and a triplet if that won, if the gap was narrow or, in r²SCAN+rVV10, if one atom had filled and empty levels close together. A molecule with a small gap was tried at other total moments. Other methods began from r²SCAN+rVV10's moments, and on a slab kept an open shell's total. The lowest state is given, and that search can miss a lower one. The values in HSE06-D3(BJ), rev-vdW-DF2 and RPBE are such single points on r²SCAN+rVV10's structures, and not those methods' own minima or saddles. RPBE has no dispersion term, so can put a state that dispersion binds, as it does a large adsorbed molecule, far too high. Short launches in RPBE start each run, seed its spins, and print the charges of r²SCAN+rVV10's orbitals, which they then hold still. Their energies and forces, of which VASP can warn, aren't used. HSE06's exact exchange is on VASP's coarser grid (PRECFOCK = Fast), which by an estimate puts about 1% of such cases off by 0.02 to 0.05 eV, or over 10% of a small value.", "search": "Paths were searched with the potential PET-MAD (PET-MAD-S 1.6, learned from r²SCAN without spin), with D3(BJ) added. From 1 choice of reacting atoms it relaxed 240 poses with the bonds half made, tried to climb from 48 of them to saddles, and drove the bonds from 30 other starts, and found 21 paths, repeats included. One of the lowest paths was then tried in DFT. A lower path, or another reaction altogether, may exist. Any barrier between the gas and the path's start wasn't searched for in DFT. Beside those counts, a second search from 40 new starts, with another learned potential, offered DFT no further path. The lowest product was also sought by a second search, from new starts.", "clusters": "A value “on a cluster” is the slab's in HSE06-D3(BJ), plus the named method's less HSE06-D3(BJ)'s on H15F2Ge7, which is cut from each structure around the reacting atoms, with H on its 13 cut bonds. A gas is its own cluster. Those runs are PySCF's, all-electron and scalar-relativistic (X2C), with density fitting and no counterpoise correction. The functionals are in x2c-TZVPPall with added diffuse functions, and the VV10 and rVV10 terms are evaluated on densities that were converged without them. Whatever the cluster leaves out, such as most of a molecule's binding by dispersion, stays the hybrid's. As a test of the cut, the change from r²SCAN+rVV10 to HSE06-D3(BJ) in the reaction energy differs by 0.02 eV between cluster and slab, or 1% of that value. In six steps of deposition, ωB97M-V's values on a cluster lay a mean 0.07 eV (6%) from its values on the whole slab in our DFT code, mostly binding more, and 0.19 eV (25%) for one adsorption.", "zero_point_terms": "They are harmonic, from the vibrations of 8 atoms at and around the reacting bonds, with all the others held. DFT's are from central differences of 0.03 Å, which soften the turning of an X–H, so that a free H₂'s or HF's reads up to about 200i cm⁻¹. "}, "known_errors": ["For five abstractions of H from silanes and germane by H or Br atoms in the gas, whose measured activation energies are 0.03 to 0.22 eV, r²SCAN+rVV10 and HSE06-D3(BJ) gave no barrier, and CCSD(T) on r²SCAN+rVV10's paths was 67% too low, so all missed our mark. These checks, and any counts of repeated searches, are from calculations in our DFT code, another code. The quickest 26 of 28 steps that were searched afresh in both codes had the same sort of outcome, though in one a search found only a part of the path. Their r²SCAN+rVV10 barriers and other energies differed by a mean 0.018 eV (under 2%), and by at most 0.05 eV but for two reaction energies (0.13 and 0.28 eV), whose searches probably found different products. The other 2 weren't compared.", "In a random 44 steps with a whole barrier, a harder search from another seed moved that by a mean 0.04 eV (3%), and lowered no highest saddle by over 0.05 eV, but in two it found only a barrier 0.3 or 0.5 eV (5 or 48%) higher. Of eight with a partial or stray path, it lowered one by 1.05 eV (75% of those barriers' mean). Of 11 with no barrier, it gave a saddle in one. ", "Energies are electronic ones, extrapolated to no smearing, with no zero-point, thermal or entropy terms and no spin–orbit coupling. They hold for this slab and coverage, and the slab's size wasn't varied for this case."], "doubts": ["Semilocal DFT spreads an unpaired electron too widely, which usually lowers a radical's barriers, and can remove them.", "Some of these results are doubtful; see the notes after them."], "reacting_bonds": {"mechanism_searched": "The reacting Ge atom takes F from the molecule, whose rest leaves as a radical.", "site_and_mechanism": "directly", "bonds_to_form": ["Ge49–F84"], "bonds_to_break": ["F84–F85"]}, "outcome": "No barrier was found along this path. DFT followed it downhill to the reacted state. It starts 0.21 eV below the reactants apart, with the gas's nearest atom 3.9 Å from one of the surface's. The step's largest rise is from the path's end to the products apart.", "values": [{"quantity": "barrier from the path's start to its end", "definition": "No saddle was found, in r²SCAN+rVV10. The other methods didn't test that.", "eV": {"r²SCAN+rVV10": 0.0}}, {"quantity": "largest rise, with further reactions", "definition": "Each method's own largest rise from one state to a later one, between the reactants and the products, among the states that it calculated. In r²SCAN+rVV10 it's from the path's end to the products apart. It isn't that of the equation as written, since other bonds have changed too (in the path's end, Ge49–F85 formed, and Ge45–Ge49 parted).", "eV": {"r²SCAN+rVV10": 3.03, "HSE06-D3(BJ)": 2.82, "rev-vdW-DF2": 3.3, "RPBE": 2.97, "ωB97M-V on a cluster": 2.96}, "agreement": "The slab's 3 methods with dispersion span 0.48 eV, or 16% of r²SCAN+rVV10's value.", "zero_point_term_to_add_eV": {"r²SCAN+rVV10": -0.05}}, {"quantity": "reaction energy", "definition": "The energy of the products apart less that of the reactants apart. It's negative where the step releases energy. The surface after was relaxed from this path's end, and may not be in its lowest form.", "eV": {"r²SCAN+rVV10": -3.23, "HSE06-D3(BJ)": -3.27, "rev-vdW-DF2": -2.72, "RPBE": -2.72, "ωB97M-V on a cluster": -3.34}, "agreement": "The slab's 3 methods with dispersion agree on the sign, and span 0.55 eV, or 17% of r²SCAN+rVV10's value. RPBE, without dispersion, has the same sign as r²SCAN+rVV10.", "zero_point_term_to_add_eV": {"r²SCAN+rVV10": -0.01}}, {"quantity": "reaction energy before anything leaves, with further reactions", "definition": "The energy of the path's end less that of the reactants apart. It isn't that of the equation as written, since other bonds have changed too (in the path's end, Ge49–F85 formed, and Ge45–Ge49 parted).", "eV": {"r²SCAN+rVV10": -6.26, "HSE06-D3(BJ)": -6.09, "rev-vdW-DF2": -6.01, "RPBE": -5.69, "ωB97M-V on a cluster": -6.3}, "agreement": "The slab's 3 methods with dispersion agree on the sign, and span 0.25 eV, or 4% of r²SCAN+rVV10's value. RPBE, without dispersion, has the same sign as r²SCAN+rVV10.", "zero_point_term_to_add_eV": {"r²SCAN+rVV10": 0.04}}, {"quantity": "desorption energy of what leaves, with further reactions", "definition": "The energy of the products apart less that of the path's end. It includes the surface's relaxation afterwards, and no barrier to it was searched for. It isn't that of the equation as written, since other bonds have changed too (in the path's end, Ge49–F85 formed, and Ge45–Ge49 parted).", "eV": {"r²SCAN+rVV10": 3.03, "HSE06-D3(BJ)": 2.82, "rev-vdW-DF2": 3.3, "RPBE": 2.97, "ωB97M-V on a cluster": 2.96}, "agreement": "The slab's 3 methods with dispersion agree on the sign, and span 0.48 eV, or 16% of r²SCAN+rVV10's value. RPBE, without dispersion, has the same sign as r²SCAN+rVV10.", "zero_point_term_to_add_eV": {"r²SCAN+rVV10": -0.05}}], "notes": ["A separate search over sites and conformers found no product of this equation alone that lies more than 0.05 eV below this path's.", "The first search's path had its top at -5.59 eV from the reactants apart in r²SCAN+rVV10, and a saddle at which none of the step's bonds was clearly changing. So the search was repeated from another seed. This record gives the second path. The first's reaction energy is -3.23 eV."], "states": {"about": "All of these are r²SCAN+rVV10's, unless a key names another method. An atom's number is its place in the cell, and a bonded neighbour is any atom within about 1.3 times the sum of the covalent radii, which at a saddle can be a mere contact. Energies count from the surface before the step, with any arriving gas far away. Stiff vibrations are the harmonic ones above 1300 cm⁻¹, of the atoms around the reacting bonds alone. An atom's moment is that within its Voronoi cell. A slab's gap and edges are those of the whole thin slab at its k-points, surface states and underside included, so they aren't the material's own. Those points omit Γ, so they can overstate even the slab's gap, and serve only to compare states. Where a molecule has no bound empty level, its LUMO is a state of its box. The dipole is the whole cell's, and is positive where its positive end is on top. Bader's charges are left out where their basins were doubtful, and on a slab with covalent bonds between like atoms, where their signs can mislead. Hirshfeld's are on another scale, and are usually several times smaller. ", "in_order": [{"state": "the surface before the step", "is": "a minimum", "stiff_vibrations_per_cm": [2063, 2066], "bonded_neighbours_Å": {"Ge49": "Ge57 2.43, Ge55 2.43, Ge45 2.44"}, "hirshfeld_charges_e": {"Ge49": 0.01}, "moments_muB": {"cell": 1.0, "Ge49": 0.57}, "gap_eV": {"r²SCAN+rVV10": 0.81, "HSE06-D3(BJ)": 1.14}, "band_edges_from_the_vacuum_eV": {"r²SCAN+rVV10": {"highest_filled": -4.88, "lowest_empty": -4.07}, "HSE06-D3(BJ)": {"highest_filled": -5.04, "lowest_empty": -3.9}}, "dipole_e_Å": -0.03}, {"state": "the arriving gas", "is": "a molecule of F₂", "lengths_Å": {"F84–F85": 1.4}, "bonded_neighbours_Å": {"F84": "F85 1.40", "F85": "F84 1.40"}, "hirshfeld_charges_e": {"F84": 0.0, "F85": 0.0}, "homo_lumo_gap_eV": {"r²SCAN+rVV10": 4.66, "HSE06-D3(BJ)": 7.13}}, {"state": "the path's start", "is": "no minimum, but the point from which DFT's free relaxation began, as the potential's search placed it", "energy_eV": -0.21, "lengths_Å": {"Ge49–F84": 3.88, "F84–F85": 1.58}}, {"state": "the path's end", "is": "a minimum", "energy_eV": -6.26, "lengths_Å": {"Ge49–F84": 1.76, "F84–F85": 2.67}, "stiff_vibrations_per_cm": [2064, 2065], "bonded_neighbours_Å": {"Ge49": "F85 1.75, F84 1.76, Ge57 2.44, Ge55 2.44", "F84": "Ge49 1.76", "F85": "Ge49 1.75"}, "hirshfeld_charges_e": {"Ge49": 0.34, "F84": -0.23, "F85": -0.26}, "moments_muB": {"cell": 1.0, "Ge45": 0.52}, "gap_eV": {"r²SCAN+rVV10": 0.8, "HSE06-D3(BJ)": 1.15}, "dipole_e_Å": -0.4, "other_bonds_since_the_reactants": "Ge49–F85 formed, and Ge45–Ge49 parted"}, {"state": "the surface after the step", "is": "a minimum", "lengths_Å": {"Ge49–F84": 1.78}, "stiff_vibrations_per_cm": [2073, 2077], "bonded_neighbours_Å": {"Ge49": "F84 1.78, Ge55 2.43, Ge57 2.43, Ge45 2.44", "F84": "Ge49 1.78"}, "hirshfeld_charges_e": {"Ge49": 0.18, "F84": -0.25}, "gap_eV": {"r²SCAN+rVV10": 2.13, "HSE06-D3(BJ)": 2.48}, "band_edges_from_the_vacuum_eV": {"r²SCAN+rVV10": {"highest_filled": -5.19, "lowest_empty": -3.05}, "HSE06-D3(BJ)": {"highest_filled": -5.36, "lowest_empty": -2.88}}, "dipole_e_Å": -0.17}, {"state": "the leaving gas", "is": "an atom of F", "bonded_neighbours_Å": {"F85": "none"}, "hirshfeld_charges_e": {"F85": 0.0}, "moments_muB": {"molecule": 1.0, "F85": 1.0}}]}, "structures": {"about": "Positions in Å of the reacting groups and the atoms that hold them, with the vacuum along +z. The minima and saddles are r²SCAN+rVV10's. The slab is periodic in its plane, so two bonded atoms may be printed a cell apart.", "the path's start": "Ge45 6.00 0.00 13.28; Ge49 5.99 1.51 15.20; Ge55 3.97 2.83 15.27; Ge57 8.02 2.83 15.27; F84 5.74 1.49 19.08; F85 5.67 1.67 20.65", "the path's end": "Ge45 6.00 0.00 13.22; Ge49 6.00 2.08 16.09; Ge55 3.86 2.94 15.29; Ge57 8.15 2.94 15.29; F84 6.00 0.33 16.25; F85 6.00 2.51 17.79"}, "notes_on_the_results": {"doubts": ["By the path's end, Ge49–F85 formed, and Ge45–Ge49 parted too. The equation doesn't show that, and the energies include it."]}, "run_times": ["search for the step's paths with the learned potential PET-MAD and D3(BJ), 2 runs (85 atoms): 472 to 1,540 s each on 16 vCPUs (AMD EPYC, Intel Xeon).", "starts for a second search with the learned potential PET-MAD and D3(BJ), 2 runs (85 atoms): 205 to 232 s each on 8 vCPUs (AMD EPYC, Intel Xeon).", "searches for saddles and their ends with a learned potential, and not DFT, 2 runs (85 atoms): 112 to 121 s each on one shared H100.", "search for the lowest product with the learned potential PET-MAD and D3(BJ) (85 atoms): 90 s on 16 vCPUs (Intel Xeon).", "first guesses at the step's saddles with the learned potential PET-MAD and D3(BJ) (85 atoms): 206 s on 16 vCPUs (AMD EPYC).", "relaxations with a learned potential, and not DFT (84 atoms): 5 s on one shared H100.", "checks of the proposed structures with the learned potential PET-MAD and D3(BJ) (85 atoms): 19 s on 8 vCPUs (AMD EPYC).", "single points of a molecule or a capped cluster in HSE06-D3(BJ), ωB97M-V, r²SCAN+rVV10, in a triple-zeta basis, in PySCF, 3 runs (22 to 24 atoms): 183 to 639 s each on 16 vCPUs (AMD EPYC, Intel Xeon).", "single points of a molecule or a capped cluster in HSE06-D3(BJ), ωB97M-V, r²SCAN+rVV10, in a triple-zeta basis, in PySCF, 2 runs (1 to 2 atoms): 9 to 13 s each on 8 vCPUs (AMD EPYC, Intel Xeon)."]}